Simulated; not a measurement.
{"material": "amorphous Si₅₄La₃₉Mg₇ oxide", "family": "silicate glasses and oxynitrides", "design": {"base": "Si", "second": "Mg", "second_percent": 7, "third": "La", "third_percent": 39, "fourth": null, "fourth_percent": 0, "nitrogen": 0}, "nominal_atomic_percent": {"La": 14.26, "Mg": 2.56, "O": 63.44, "Si": 19.74}, "method": "One cell of this glass, which learned potentials quenched from the melt and DFT then relaxed. One cell's values scatter about the glass's. Springs kept the hot anions from pairing. So fast a quench leaves more disorder than a real glass has, and the composition may really crystallise or unmix. VASP then calculated the cells in r²SCAN+rVV10 at one k-point, without spin. A cell counts as relaxed if no force is over 0.15 eV/Å. A learned potential proposes how the ions follow a strain or a field, and directions in which it slides are pinned. That can leave one cell's modulus a fifth too high. The moduli are Voigt's averages, an upper bound. Neighbours are counted within 1.32 times the cation's usual distance to its three nearest anions, and their means are over the cations. The mean bond length averages each kind of bond's median. The formation energy is from the elements' crystals and molecules, whose runs had their own cutoff and k-meshes, with no correction. The electrons' responses are plain r²SCAN's. The spectrum is of independent electrons on a finer mesh, with the empty bands raised by HSE06's shift. Tauc's line is fitted where α is 30,000 to 200,000 per cm, and no gap is given where it ends well below the cells' lowest transitions. The index is at 633 nm, from ε∞ in a finite field, with that spectrum's dispersion.", "check_against_measurements": {"summary": "Against measurements on dense films and bulk glasses of oxides and oxynitrides, this method's mean error, and its root-mean-square error in a change, were: density 1% low and 5% (45 cases); Young's modulus 18% low and 21% (29 cases); index 1% high and 3% (34 cases); dielectric constant κ 3% low and 37% (76 cases); Tauc gap 13% low and 23% (31 cases, and 1 with no value). Over amorphous materials of all sorts, they were 1% high and 2% for 50 bond lengths, and 1% high and 13% for 53 coordination numbers. No formation energy or thermal conductivity was compared.", "properties": {"density": {"bar": "met", "least_change_taken_as_resolved": "12%"}, "Young's modulus": {"bar": "missed, with an error in a change of 21% (23% among films), against a bar of 11% and 64% for predicting no change", "least_change_taken_as_resolved": "26%"}, "refractive index": {"bar": "missed, with an error in a change of 4.1% among films, against a bar of 3.5% and 19% for predicting no change", "least_change_taken_as_resolved": "7%"}, "dielectric constant κ": {"bar": "missed, with an error in a change of 37% (45% among films), against a bar of 15% and 90% for predicting no change", "least_change_taken_as_resolved": "45%"}, "Tauc gap": {"bar": "missed, with an error in a change of 23%, against a bar of 9% and 39% for predicting no change", "least_change_taken_as_resolved": "26%"}, "mean bond length": {"bar": "missed, with an error in a change of 2.7% among films, against a bar of 2% and 22% for predicting no change", "least_change_taken_as_resolved": "4%"}, "mean coordination number": {"bar": "missed, with an error in a change of 13% (15% among films), against a bar of 10% and 69% for predicting no change", "least_change_taken_as_resolved": "17%"}}}, "known_limit": "In the comparison with measurements, five of nine films with much La or Zr had a calculated κ of 1.6 to 1.8 times the measured one, though two of LaLuO₃ had a third too little. So a rise in κ that comes from adding either may not be real.", "atoms_in_the_cell": {"La": 14, "Mg": 3, "O": 64, "Si": 20}, "density_g_per_cm3": 4.36, "youngs_modulus_gpa": 85.905, "mean_coordination": 5.432, "mean_bond_length_angstrom": 2.132, "formation_energy_ev_per_atom": -3.329, "static_dielectric_constant": 12.528, "refractive_index": 1.778, "tauc_gap_ev": 6.461, "bulk_modulus_gpa": 87.687, "shear_modulus_gpa": 32.133, "electronic_dielectric_constant": 3.106, "hse06_gap_between_levels_at_gamma_ev": 5.597, "failures": [], "structure_from_the_learned_potential": {"cubic_cell_side_angstrom": 11.124, "positions_angstrom": {"La": [[11.081, 2.267, 8.214], [4.894, 9.946, 10.968], [3.44, 4.892, 9.124], [0.003, 5.372, 0.038], [8.334, 9.337, 1.455], [2.615, 10.28, 7.428], [10.13, 8.11, 8.159], [8.282, 2.391, 5.502], [4.01, 4.901, 5.293], [5.496, 7.785, 7.724], [8.421, 6.458, 5.037], [0.682, 10.568, 0.086], [3.314, 6.439, 1.555], [6.851, 2.143, 0.382]], "Mg": [[7.637, 10.255, 5.266], [0.815, 5.558, 3.824], [5.126, 1.507, 6.231]], "O": [[2.639, 0.056, 9.819], [8.365, 10.363, 8.447], [6.362, 3.093, 6.828], [9.669, 7.236, 1.254], [0.29, 9.895, 7.127], [1.024, 8.877, 9.478], [0.403, 2.996, 10.772], [2.781, 2.613, 9.889], [9.741, 0.802, 6.489], [1.576, 10.991, 2.484], [5.913, 10.191, 4.098], [6.754, 0.254, 6.601], [6.499, 8.228, 5.614], [5.961, 1.656, 4.343], [6.363, 5.32, 4.235], [4.823, 1.112, 10.734], [3.59, 8.304, 6.134], [2.565, 6.59, 4.176], [8.916, 4.258, 4.056], [5.82, 10.127, 8.781], [7.118, 1.558, 8.831], [4.541, 8.027, 3.64], [7.346, 5.82, 10.481], [6.407, 0.283, 1.875], [1.446, 1.395, 6.691], [4.068, 0.551, 2.731], [10.498, 6.337, 6.674], [0.987, 4.538, 8.124], [10.96, 4.379, 2.347], [10.412, 6.889, 3.855], [3.598, 8.525, 9.061], [2.401, 4.461, 0.503], [2.754, 8.776, 0.388], [4.21, 1.156, 8.071], [4.238, 4.769, 2.89], [6.038, 6.18, 1.702], [2.271, 1.887, 1.291], [2.114, 9.129, 4.155], [4.761, 6.422, 10.605], [8.911, 2.459, 1.972], [3.506, 0.329, 5.589], [9.702, 5.994, 9.431], [10.223, 0.658, 9.788], [9.228, 9.311, 5.928], [7.707, 6.642, 7.89], [7.782, 11.058, 10.892], [0.032, 9.011, 2.454], [10.086, 3.712, 6.695], [2.009, 6.58, 10.221], [0.013, 10.628, 4.597], [8.459, 0.35, 3.853], [6.545, 8.245, 0.19], [4.49, 5.803, 7.372], [3.582, 2.861, 6.018], [2.157, 1.973, 4.007], [10.384, 2.088, 3.744], [9.696, 9.368, 10.48], [7.982, 4.023, 8.735], [1.179, 4.704, 5.492], [10.003, 0.072, 1.689], [6.437, 3.617, 1.975], [1.012, 6.637, 1.931], [7.339, 8.144, 3.269], [5.5, 3.553, 9.458]], "Si": [[6.621, 3.119, 8.411], [0.899, 9.915, 3.497], [6.921, 0.025, 8.183], [3.17, 8.011, 4.625], [9.459, 1.062, 2.805], [10.362, 10.497, 6.048], [5.631, 0.507, 3.285], [2.582, 1.672, 5.582], [5.868, 4.882, 2.741], [1.924, 2.977, 0.151], [9.825, 3.477, 2.984], [2.583, 1.148, 2.701], [9.01, 10.731, 9.908], [6.216, 6.648, 0.152], [2.352, 8.144, 10.037], [0.154, 4.884, 6.732], [10.778, 7.406, 2.381], [3.713, 1.288, 9.569], [8.172, 5.627, 9.079], [6.021, 8.553, 4.094]]}}, "structure_relaxed_by_dft": {"cubic_cell_side_angstrom": 11.113, "positions_angstrom": {"La": [[0.014, 2.261, 8.218], [4.883, 9.935, 10.976], [3.425, 4.884, 9.12], [0.001, 5.393, 0.051], [8.352, 9.383, 1.494], [2.608, 10.235, 7.38], [10.116, 8.117, 8.184], [8.29, 2.391, 5.513], [4.035, 4.88, 5.28], [5.486, 7.762, 7.733], [8.427, 6.506, 5.064], [0.719, 10.53, 0.109], [3.32, 6.402, 1.549], [6.811, 2.138, 0.392]], "Mg": [[7.62, 10.241, 5.241], [0.815, 5.54, 3.822], [5.123, 1.494, 6.2]], "O": [[2.611, 0.038, 9.767], [8.37, 10.365, 8.458], [6.349, 3.092, 6.812], [9.64, 7.205, 1.265], [0.293, 9.863, 7.103], [1.006, 8.818, 9.48], [0.365, 3.035, 10.749], [2.726, 2.59, 9.843], [9.719, 0.794, 6.489], [1.615, 10.914, 2.501], [5.864, 10.187, 4.109], [6.751, 0.251, 6.588], [6.459, 8.215, 5.615], [5.974, 1.657, 4.308], [6.371, 5.381, 4.231], [4.78, 1.11, 10.717], [3.594, 8.268, 6.123], [2.588, 6.538, 4.166], [8.918, 4.279, 4.089], [5.822, 10.102, 8.783], [7.092, 1.556, 8.825], [4.506, 8.044, 3.604], [7.34, 5.849, 10.472], [6.381, 0.217, 1.85], [1.446, 1.357, 6.665], [4.067, 0.594, 2.684], [10.511, 6.355, 6.686], [1.027, 4.555, 8.121], [10.943, 4.381, 2.344], [10.407, 6.887, 3.871], [3.58, 8.51, 9.023], [2.425, 4.417, 0.52], [2.77, 8.773, 0.389], [4.205, 1.148, 8.035], [4.274, 4.732, 2.883], [6.0, 6.224, 1.698], [2.186, 1.816, 1.245], [2.022, 9.053, 4.214], [4.773, 6.499, 10.563], [8.906, 2.459, 1.982], [3.505, 0.311, 5.537], [9.701, 5.981, 9.426], [10.292, 0.632, 9.751], [9.197, 9.29, 5.921], [7.71, 6.642, 7.879], [7.845, 0.012, 10.909], [11.099, 9.006, 2.452], [10.069, 3.725, 6.74], [2.032, 6.554, 10.258], [11.094, 10.636, 4.585], [8.452, 0.302, 3.806], [6.576, 8.29, 0.209], [4.5, 5.773, 7.371], [3.576, 2.841, 5.977], [2.122, 1.964, 3.974], [10.356, 2.102, 3.778], [9.697, 9.361, 10.494], [7.95, 4.02, 8.749], [1.164, 4.682, 5.484], [10.067, 0.11, 1.689], [6.538, 3.688, 1.955], [1.017, 6.646, 1.943], [7.33, 8.177, 3.279], [5.459, 3.54, 9.448]], "Si": [[6.592, 3.116, 8.402], [0.867, 9.886, 3.508], [6.917, 0.02, 8.175], [3.15, 7.98, 4.614], [9.471, 1.068, 2.809], [10.337, 10.476, 6.044], [5.617, 0.495, 3.266], [2.568, 1.653, 5.546], [5.9, 4.913, 2.735], [1.889, 2.96, 0.134], [9.805, 3.489, 2.999], [2.56, 1.13, 2.676], [9.043, 10.737, 9.91], [6.223, 6.696, 0.153], [2.36, 8.121, 10.029], [0.162, 4.89, 6.739], [10.754, 7.394, 2.387], [3.685, 1.273, 9.529], [8.166, 5.623, 9.073], [5.988, 8.549, 4.093]]}}, "run_times": ["melt and quench on the learned potential PET-MAD-S 1.6 (with VASP's single points, to correct its pressure), 6 runs (96 to 101 atoms): 6,259 to 8,289 s each on 4 vCPUs (AMD EPYC, Intel Xeon).", "r²SCAN+rVV10 relaxation in VASP, 6 runs (96 to 101 atoms): 427 to 1,043 s each on 16 vCPUs (AMD EPYC, Intel Xeon).", "r²SCAN response to a field in VASP, 4 runs (96 to 101 atoms): 1,144 to 2,321 s each on 16 vCPUs (AMD EPYC, Intel Xeon).", "r²SCAN+rVV10 force constants in VASP, 4 runs (96 to 101 atoms): 890 to 1,282 s each on 16 vCPUs (AMD EPYC, Intel Xeon).", "r²SCAN+rVV10 elastic constants in VASP, 6 runs (96 to 101 atoms): 1,440 to 2,988 s each on 16 vCPUs (AMD EPYC).", "HSE06 levels in VASP, 4 runs (96 to 101 atoms): 185 to 364 s each on 16 vCPUs (AMD EPYC, Intel Xeon).", "r²SCAN optical spectrum in VASP, 4 runs (96 to 101 atoms): 868 to 1,349 s each on 16 vCPUs (AMD EPYC, Intel Xeon)."]}